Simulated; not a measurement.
{"formula": "Rb3BiPu2O9", "space_group": "P3m1", "property": "effective masses", "method": {"name": "r²SCAN without spin–orbit coupling or phonons, as the bare bands' conductivity masses, averaged over each edge's carriers at 300 K", "program": "The DFT code and BoltzTraP2 26.3.1"}, "notes": ["A carrier's mass is the harmonic mean over directions.", "The distance to the next band is the least at one k-point, among the states within 0.1 eV of the edge.", "A density-of-states mass is that of one band with both spins which would hold as many carriers.", "The moments are held in their order, which a real crystal may have lost at 300 K. Another order, even of nearly the same energy, can halve or double a heavy mass.", "In reality an actinide's 5f bands are much changed by spin–orbit coupling and by correlation, which are left out, so the figures for any edge that is made of them are only a rough guide.", "The remaining notes are on the crystal's structure and ground state.", "A partly filled 5f shell has several states in r²SCAN, and a calculation can end in one that is up to 0.1 eV per atom above the lowest, with another gap and another ranking of the magnetic orders. An order of the 5f electrons can distort a crystal far more here than it really does: in our tests it strained a cubic one by 3.5%.", "r²SCAN puts the filled 5f levels of plutonium too high and the empty ones too low, so the real gap may be much wider than r²SCAN's, as it was by 1.5 to 2 eV in our tests of three dioxides.", "With spin–orbit coupling a gap in r²SCAN is usually too narrow, so it needn't be nearer the real one than the gap without.", "r²SCAN can choose the wrong magnetic order, or give one to a crystal that really has none."], "caution": "Some of these results are doubtful; see the notes after them.", "structure": {"cell": {"a": 6.132, "c": 7.545}, "sites": [["Rb", "1a", 0, 0, 0], ["Rb", "1b", "1/3", "2/3", 0.3291], ["Rb", "1c", "2/3", "1/3", 0.652], ["Bi", "1a", 0, 0, 0.509], ["Pu", "1b", "1/3", "2/3", 0.8277], ["Pu", "1c", "2/3", "1/3", 0.1501], ["O", "3d", 0.172, 0.828, 0.6714], ["O", "3d", 0.5056, 0.4944, 0.9954], ["O", "3d", 0.8168, 0.1832, 0.3018]], "relaxed_in": "r²SCAN", "starting_structure": "a calculated one from the Alexandria database"}, "values": {"electron_mass_mₑ": 6.0, "electron_masses_by_direction_mₑ": {"in the ab plane": 5.6, "along c": 6.9}, "electron_density_of_states_mass_mₑ": 4.3, "effective_density_of_conduction_states_at_300_K_per_cm3": 2.2e+20, "conduction_bottom_at": "H", "distance_to_the_next_conduction_band_of_its_spin_eV": 0.22, "distance_to_the_conduction_bottom_of_the_other_spin_eV": 0.28, "hole_mass_mₑ": 13, "hole_masses_by_direction_mₑ": {"in the ab plane": 11, "along c": 18}, "hole_density_of_states_mass_mₑ": 10, "effective_density_of_valence_states_at_300_K_per_cm3": 8.5e+20, "valence_top_at": "A", "distance_to_the_next_valence_band_of_its_spin_eV": 0.0, "distance_to_the_valence_top_of_the_other_spin_eV": 0.38}, "ground_state": {"method": "r²SCAN", "program": "dft", "energy_above_hull_meV_per_atom": 38, "magnetic_order": "ferrimagnetic"}, "notes_on_the_results": {"notes": ["The gap of these bands, 0.95 eV, is well under HSE06's, 2.10, so their edges may be other states than the real ones, or have other shapes.", "The remaining notes are on the crystal's structure and ground state.", "The crystal's relaxation began in space group P-3m1 with 15 atoms in the primitive cell, and didn't keep that symmetry.", "The ground state's moments on plutonium are the spins alone, without the orbital moments that spin–orbit coupling brings. The real moments on plutonium, and their order, may be quite different, or they may vanish.", "Against the structure on which the magnetic orders were first compared, the lowest one's relaxation shifts atoms by up to 0.13 Å."], "on_the_method": {"known_error": "We have no test on magnets or on bands as narrow as its electrons' and holes', whose masses depend strongly on the functional, and whose real carriers often hop as small polarons."}}, "run_times": {"this_property": ["r²SCAN single point with band energies, 5 runs (15 atoms, 144 k-points, spin-polarised): from 46 s (bands at 38 k-points) to 1.9 min (bands at 220 k-points) on 16 vCPUs, summing to 5.8 min.", "BoltzTraP2, band interpolation and Boltzmann transport (15 atoms, 11 bands, 275 irreducible k-points): 6 s on 4 vCPUs (Intel Xeon).", "Together these used 94 vCPU-minutes."]}}